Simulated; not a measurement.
{"formula": "CaYIr", "space_group": "C2/m", "property": "Mössbauer parameters", "of": {"nucleus": "193Ir"}, "method": {"name": "r²SCAN", "program": "dft", "known_error": "These runs use's own PAW data, which differ from the ground state's."}, "notes": ["Spin–orbit coupling is left out, which can move the gradients at and beside Ir. In our tests it moved some heavy elements' by next to nothing, and Bi's in Bi₂Se₃ by over half."], "structure": {"cell": {"a": 11.946, "b": 4.099, "c": 8.126, "beta": 126.6}, "sites": [["Ca", "4i", 0.0767, 0, 0.365], ["Y", "4i", 0.3118, 0, 0.908], ["Ir", "4i", 0.3776, 0, 0.3145]], "relaxed_in": "r²SCAN", "starting_structure": "a calculated one from the Alexandria database"}, "values": {"sites": {"Ir": {"isomer_shift_mm_per_s": 2.36, "quadrupole_splitting_mm_per_s": 2.33, "Vzz_1e21_V_per_m2": 14.3, "asymmetry": 0.56, "Vzz_axis": "along b"}}}, "ground_state": {"method": "r²SCAN", "program": "dft", "energy_above_hull_meV_per_atom": 62, "magnetic_order": "none"}, "notes_on_the_results": {"notes": ["The parameters are for atoms at rest. Velocities are for the γ ray of 73 keV. The splitting has the sign of eQVzz, for the ground level's tabulated quadrupole moment Q of +751 mb (Stone, IAEA, INDC(NDS)-0833, 2021).", "By Löwdin's projections in the DFT code, Ir's d orbitals hold 8.25 electrons, and dxy + dx²−y² − (dxz + dyz)/2 − dz² is −0.09, with z along the axis of Vzz. These counts move charge from anions to cations, so they compare only between sites with like neighbours, and to about 0.03 electron. A positive imbalance makes Vzz more positive, but uneven p orbitals, which aren't counted, often outweigh it.", "The isomer shift is against Ir metal, from the density at the nucleus by a straight line that is fitted to the measured shifts of 7 sites. So few sites make the known error itself unsure, and five of them are complex ions, which we calculated in salts of our own choice."]}, "run_times": {"this_property": ["r²SCAN single point with electric field gradients (6 atoms, 2,400 k-points): 3.3 min on 4 vCPUs (Intel Xeon).", "r²SCAN single point with electric field gradients on a coarser k-mesh as a check (6 atoms, 1,176 k-points): 86 s on 4 vCPUs (Intel Xeon).", "r²SCAN single point (6 atoms, 540 k-points): 33 s on 4 vCPUs (Intel Xeon).", "Together these used 21 vCPU-minutes."]}}